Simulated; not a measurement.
{"formula": "BaCu2Sn", "space_group": "R-3m", "property": "orbital make-up of the electronic states", "method": {"name": "r²SCAN, with Löwdin's projections of the states", "program": "our DFT code", "known_error": "In our tests on 61 crystals, our DFT code and VASP agreed within 0.05 eV on a centre and 1 point on a share nine times in ten, but another choice of orbitals often changes a share by 10 to 60% of itself, and typically moves a centre by 0.1 eV, or by 0.3 for an early metal's d and 0.7 for a metal's p."}, "notes": ["Our DFT code projects the states on free atoms' orbitals, made orthogonal by Löwdin's method, and our own script averages over energy, so counts and shares are approximate.", "A shell's centre is the mean energy of the middle 80% of its filled states, over all its element's atoms, and its marks are the means around their 10% and 90% points. Its count includes its share of the bonds, so a formally empty shell has one too.", "Energies are from the Fermi level, and states are counted down to −12 eV, or −17 for Ba 5p, Sn 5s and Sn 5p. A shell may have gaps between its marks, so its centre is a mean and needn't be a level. Weight in a distant band can pull a mark far out, and the centre too.", "Densities of states are of both spins, and are converged to about 5%, except beside narrow peaks and in dips. Those at the Fermi level are averaged over about 0.1 eV, so beside a steep edge they take in its tail.", "The rest of the states lies in shells that aren't named, such as most elements' outer s, or in no orbital, as between the atoms. Most metals' empty p shells aren't projected on, so their neighbours' counts and shares take in part of that weight.", "The empty d shell of Ba is projected on for the shares, and not for the counts.", "The d shell of Ba is wide enough to take in part of the neighbours' states, so its weight at the Fermi level can be too high.", "These states are calculated without spin–orbit coupling, which would split Ba 5p and Sn 5p."], "structure": {"cell": {"a": 4.506, "c": 16.961}, "sites": [["Ba", "3a", 0, 0, 0], ["Cu", "6c", 0, 0, 0.1876], ["Sn", "3b", 0, 0, 0.5]], "relaxed_in": "r²SCAN", "starting_structure": "a calculated one from the Alexandria database"}, "values": {"filled_shells": {"Ba 5p": {"electrons_per_atom": 6.0, "centre_eV": -14.28, "lower_mark_eV": -14.4, "upper_mark_eV": -14.1}, "Cu 3d": {"electrons_per_atom": 9.8, "centre_eV": -3.28, "lower_mark_eV": -4.1, "upper_mark_eV": -2.5}, "Sn 5s": {"electrons_per_atom": 1.5, "centre_eV": -8.04, "lower_mark_eV": -9.2, "upper_mark_eV": -3.3}, "Sn 5p": {"electrons_per_atom": 3.9, "centre_eV": -2.76, "lower_mark_eV": -5.4, "upper_mark_eV": -0.7}}, "states_at_the_fermi_level_per_eV_per_atom": 0.33, "mean_states_per_eV_per_atom_in_ranges_from_the_fermi_level": {"−1.5 to 0 eV": 0.42, "−0.3 to 0 eV": 0.27, "0 to 0.3 eV": 0.42, "0 to 1.5 eV": 0.58}, "shares_at_the_fermi_level_percent": {"Ba 5d": 45, "Sn 5p": 23, "Cu 3d": 10, "Sn 5s": 2, "the rest": 19}, "states_at_the_fermi_level_per_eV_per_atom_of_its_element": {"Ba 5d": 0.6, "Cu 3d": 0.068, "Sn 5s": 0.032, "Sn 5p": 0.3}}, "ground_state": {"method": "r²SCAN", "program": "our DFT code", "energy_above_hull_meV_per_atom": 135, "magnetic_order": "none"}, "notes_on_the_results": {"notes": ["Within 1.5 eV of the Fermi level the density of states, per eV and atom and averaged over about 0.1 eV, is highest (0.99) at +1.10 eV. It stays above half of that from +0.88 to +1.38 eV. Within 1.5 eV of the Fermi level it is lowest (0.23) at −0.40 eV."]}, "run_times": {"this_property": ["Our DFT code, r²SCAN single point with density of states, 2 runs (4 atoms, 9×9×9 k-mesh, 17×17×17 k-mesh for the density of states): 29 to 77 s each on 4 vCPUs.", "Of these, the runs added for the analysis of the shells (methods run: r²SCAN) used 5.1 vCPU-minutes.", "Of these, the runs added for the analysis of the Fermi level (methods run: r²SCAN) used 1.9 vCPU-minutes.", "A calculation may also rest on runs that weren't added for it."]}}